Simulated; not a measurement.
{"formula": "ErFeC2", "space_group": "Amm2", "property": "relaxed structure and formation energy", "method": {"name": "r²SCAN", "program": "our DFT code", "known_error": "On magnetic metals in our tests, it missed measured formation enthalpies by 0.08 eV per atom and volumes by 2% on average. Its competing phases and elements may have used one too. Put on one zero, their energies agreed within 0.13 meV per atom in nine of ten, but about one magnetic run in fifty ended in another state."}, "notes": ["A learned potential took the relaxation's first steps, and DFT finished it. No distortion of lower symmetry was looked for, except any that an order of spins or orbitals brings, so the crystal may be unstable against one.", "The hull is built from a list of measured and predicted phases of these elements, in the same method. Most of those were relaxed by a learned potential and then loosely by DFT, which in a few left the potential's cell as it was.", "The states at the Fermi level are averaged over about 0.1 eV.", "Our list of phases has no other structure of this formula, so none was compared.", "Er is calculated as trivalent, with its 4f electrons held in the core, so their moment and levels are left out. Its PAW file is pslibrary's, regenerated with an added f projector that was set by agreement with VASP.", "Holding 4f in the core leaves false steps in formation energy from one lanthanide to the next. The energy above the hull mostly cancels these steps. r²SCAN puts the magnetic metals Cr, Fe and Co too low in energy beside many of their compounds, so one that has been made can seem unstable, most of all where that element is among its competing phases. In our tests, the formation energies of CoSb, Co₂P, Zr₂Co, HfCo₂, FeGe, FeSi and Cr₃Si lay about 0.1 to 0.2 eV per atom above measured ones, but those of Pt's alloys with Cr or Fe (CrPt₃, FePt, FePt₃ and Fe₃Pt) lay about as far below. A frozen 4f shell overstates the lanthanides' contraction. In our r²SCAN tests against measured cells, insulators' volumes were typically 2% too large with Pr or Nd and 1 to 2% too small with Dy to Tm, against 0.5% too large with Y, La or Lu.", "r²SCAN can give a metal moments that are too large, or that the real one lacks, and can choose the wrong order."], "caution": "Some of these results are doubtful; see the notes after them.", "values": {"formation_energy_eV_per_atom": -0.31, "energy_above_hull_meV_per_atom": 29, "band_gap_eV": 0.0, "states_at_fermi_level_per_eV_per_atom": 0.4, "unenhanced_sommerfeld_coefficient_mJ_per_K2_per_mol_of_atoms": 0.94, "density_g_per_cm3": 8.59, "volume_Å3_per_atom": 11.95, "magnetic_order_without_4f_moments": "antiferromagnetic", "kind_of_order_is_decided_in_this_method": true, "net_moment_without_4f_moments_μB_per_formula_unit": 0.0, "dimensions_of_bonding": 3, "is_polar": true, "nearest_neighbours_Å": {"C–C": 1.42, "Fe–C": 1.92, "Er–C": 2.57}, "neighbours": {"Er": "8 C (4 at 2.57 and 4 at 2.68 Å) and 6 Fe (4 at 2.93 and 2 at 3.01 Å)", "Fe": "4 C (2 at 1.92 and 2 at 1.94 Å) and 6 Er (4 at 2.93 and 2 at 3.01 Å)", "C": "1 C at 1.42 Å, 2 Fe at 1.92 and 1.94 Å and 4 Er (2 at 2.57 and 2 at 2.68 Å)"}, "shortest_distances_of_other_pairs_Å": {"Er–Er": 3.59, "Fe–Fe": 3.59}, "lowest_mixture_of_other_formulas": [{"formula": "Er2FeC4", "space_group": "Ibam", "share_of_atoms": 0.875, "formation_energy_eV_per_atom": -0.387, "structure_is_from": "the Materials Project"}, {"formula": "Fe", "share_of_atoms": 0.125}], "energy_above_that_mixture_meV_per_atom": 29}, "structure": {"cell": {"a": 3.594, "b": 4.503, "c": 5.906}, "sites": [["Er", "2a", 0, 0, 0], ["Fe", "2b", 0.5, 0, 0.4082], ["C", "4e", 0.5, 0.1576, 0.7143]], "relaxed_in": "r²SCAN", "before_relaxation": {"source": "a calculated one from the Materials Project", "space_group": "Amm2", "cell": {"a": 3.542, "b": 4.515, "c": 5.938}, "sites": [["Er", "2a", 0, 0, 0], ["Fe", "2b", 0.5, 0, 0.3992], ["C", "4e", 0.5, 0.1558, 0.7086]]}}, "notes_on_the_results": {"notes": ["The formation energy is relative to hcp Er (taken without spin, though weak 5d moments would lower it by about 20 meV per atom), ferromagnetic bcc Fe and graphite.", "The relaxed crystal is itself among the listed phases, one from the Materials Project, and the Materials Project or the COD lists a sample in its space group.", "Against the structure on which the magnetic orders were first compared, the lowest one's relaxation strains the crystal by up to 1.6%."]}, "run_times": {"relaxation_and_ground_state": ["The learned potential PET-OMat, first guess at the structure, which DFT may not use (4 atoms): 9 s on 4 vCPUs (AMD EPYC).", "Our DFT code, r²SCAN single point, 12 runs: from 7 s (4 atoms, 192 k-points, spin-polarised) to 24 s (8 atoms, 500 k-points, spin-polarised, light settings) on 4 vCPUs (AMD EPYC), summing to 3.2 min.", "Our DFT code, r²SCAN single point, 9 runs (spin-polarised): from 11 s (8 atoms, 576 k-points, light settings) to 70 s (16 atoms, 1,152 k-points) on 16 vCPUs (AMD EPYC), summing to 3.6 min.", "Our DFT code, r²SCAN relaxation, 6 runs (spin-polarised): from 10 s (4 atoms, 900 k-points, 6 steps) to 37 s (4 atoms, 4,608 k-points, 8 steps) on 16 vCPUs (AMD EPYC), summing to 2.4 min.", "Our DFT code, r²SCAN single point with band energies (8 atoms, 2,304 k-points, bands at 348 k-points, spin-polarised): 36 s on 16 vCPUs (AMD EPYC).", "Together these used 2.0 vCPU-hours."]}}